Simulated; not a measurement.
{"property": "capture of carriers at a defect's level", "host": "rhombohedral LaAlO₃", "formula": "LaAlO3", "space_group": "R-3c", "defect": "a vacancy of O", "symbol": "v_O", "level": "(+2/+1)", "series": ["Capture at the levels of v_O in rhombohedral LaAlO₃", "Capture at the (+2/+1) level of v_O in rhombohedral LaAlO₃, alone and with a neighbouring defect", "Capture at the (+2/+1) level of defects on a site of O in rhombohedral LaAlO₃", "Capture at the (+2/+1) level of a vacancy on an anion's site, in several hosts"], "method": "Every value is calculated by DFT, and not measured, in our plane-wave PAW DFT code. Each is under its method's name: the screened hybrid HSE06; DD-r²SCAN, which is r²SCAN with a share of 1/ε∞ = 0.226 of unscreened exact exchange; the middle-range hybrid HISS; or plain r²SCAN, whose gap is too narrow. The cell has 160 sites, on r²SCAN's lattice, with one mean-value k-point and smooth cutoffs centred on 510 eV (HSE06 and HISS) and 540 eV (DD-r²SCAN and r²SCAN). Each charge's start came from a search of many sites, shapes and spins in r²SCAN and HSE06, on an earlier build. HSE06 relaxed those starts. To find two states that a downhill path joins, one charge's structure is then given the other charge and relaxed. Each method relaxed both states at those spins, and followed each along the line through the minima, with closed shells kept unpolarised. Lower electronic states were searched for at both minima's structures, and not at the other points. The points take a looser SCF tolerance than the default, which moved a test's energy by under 0.2 meV. Where the carrier leaves its orbital on the defect, the difference of the two curves is extended as a straight line. Levels have Kumagai and Oba's correction (Phys. Rev. B 89, 195205), and count from that method's own band edges. The ions beyond the cell are added, as a second vibration that a point charge displaces, to the relaxation energies, Huang–Rhys factors, light, barriers and cross-sections. Cross-sections follow Alkauskas, Yan and Van de Walle (Phys. Rev. B 90, 075202), on each method's anharmonic curves. All take HSE06's electron–phonon coupling with the bands within 26 meV of the edge, uncorrected for the cell's charge, and a point charge's Sommerfeld factor at HSE06's harmonic mean mass. That analysis is by our own code. There is no spin–orbit coupling, dispersion term, vibrational entropy or narrowing of the gap by vibrations.", "lab_check": {"result": "This kind missed most of the marks that were set before it was compared with measurements. Only its levels passed. The figures are HSE06's, mostly for Si, Ge and GaN, and no gate oxide or silicon nitride was checked.", "levels": "Passed in HSE06 and DD-r²SCAN, and missed in the other two. 55 of 57 were found, and missed by 0.13 eV on average (10% of the gap), and by up to 0.67. DD-r²SCAN's missed by 0.13, HISS's by 0.18 and r²SCAN's by 0.28. Differences within a host missed by 0.14 eV, which is 90% of their mean size, though those over 0.2 eV had the right sign in 93% of pairs. The only three in oxides (Ga₂O₃ and ZnO) were all about 0.4 eV too shallow (34 to 71% of their depth). HSE06's gaps of GaN and AlN are 8% too narrow, and the other hybrids' 5 to 16% too wide. Oxides' gaps may be further off.", "relaxation_energies": "Missed. 20 were too large by 0.17 eV on average (53% of the measured mean), as an offset and not a factor, and the other hybrids' were larger still. In GaN about 0.07 eV of that comes from how the measured ones are defined. Changes within a host were good to 28%, and those over 0.1 eV had the right sign in 96% of pairs. Ten phonon energies were 37% too low, largely as they leave out the ions beyond the cell.", "light": "Missed. All 16 energies were too low, by 0.45 eV on average (17%; DD-r²SCAN's missed by 12% and HISS's by 11%) and by up to 1.3 in ZnO, though changes over 0.2 eV within a host all had the right sign. Ten widths in GaN were within 11% on average, but their order was unreliable.", "cross_sections": "Missed badly. 30 of 44 got a value. The 16 that release under three times their relaxation energy were off by a median factor of 10, and by up to 10⁵. The other 14 were off by a median factor of about 6,000, and by up to 10¹⁰ or more, nearly all too low, as were all 7 at attractive centres.", "barriers": "Missed. The cross-sections' own had a value for only 11, which missed by 0.02 eV on average, or as much as their size. Of the 16 classical barriers on the curves, 8 were under 0.1 eV, and the rest were 0.12 to 2.3 eV. So a high barrier or a small cross-section here doesn't show that the real capture is slow."}, "known_error": "A random sample, of 69 levels of 25 defects, was repeated in HSE06 in a cell about twice as large, at one k-point. In gaps over 2 eV the levels moved by 0.3% of the gap on average, the relaxation energies by 1.5% of their mean and the barriers by 5% of theirs. In narrower gaps those were 1.3%, 7% and 27%, the last mostly in a few cases. Cross-sections typically moved under twofold, but at worst by over 10⁵ (in Ge). By the later, fuller set of those repeats, about one in nine distances between the minima, and one in seven Huang–Rhys factors, moved by 10% or more. Searching 26 crossings in all coordinates changed their barriers by about 20% of their mean, and lowered 5 by over 0.1 eV. In a small cell, VASP's HSE06 repeated 172 sums of the two relaxation energies to 0.3% of their mean in the wider gaps, and to 0.5% in the narrower. In one more it ended in another electronic state, and was 55% higher. A barrier that rests on an extended curve is rough. Searching 61 defects again, with three times the random moves, found a lower state at 7 of their 183 stable charges (4%).", "definitions": "Q is the mass-weighted distance along the straight line from the higher charge's minimum (x = 0) to the lower's (x = 1). A charge's relaxation energy is its energy at the other's structure above its own minimum. Its phonon energy is from the cell's curvature along Q about that minimum, and its Huang–Rhys factor counts the phonons in its relaxation. A barrier on the curves is the least classical energy at which the two states meet, with the carrier at its band's edge. Tunnelling or a crossing off the line can make a real activation energy far lower, and a repulsive centre's field adds to it. Marcus's is (released − λ)²/4λ, for the mean relaxation energy λ, where the two are within twofold. A capture is inverted if it releases more than the final charge's relaxation energy. Light's energies are vertical ones, between the level and that band's edge. They're given where they lie in the gap and both charges keep the carrier on the defect, and don't show that it glows. A width is at half height, for a Gaussian. It takes one vibration along the line for all those in the cell, and so is narrower than they would give wherever soft and stiff ones both take part. A cross-section is for direct capture by many phonons alone, into one final structure, and is the coefficient over √(3kT/m), with the density-of-states mass. It leaves out capture through excited or hydrogen-like states, other vibrations, Auger capture and light, so a real one can be far larger. The carrier is taken to be in its band, though many oxides trap holes by themselves. A host's atom between the sites, with an empty site beside it, has sometimes just swung aside by about 1 Å, with its bonds whole. A small v is a vacancy.", "band_gap_eV": {"HSE06": 5.47, "DD-r²SCAN": 6.24, "HISS": 6.16, "r²SCAN": 4.39}, "level_above_valence_band_eV": {"HSE06": 3.53, "DD-r²SCAN": 3.99, "HISS": 4.16, "r²SCAN": 2.74}, "distance_between_the_minima_u½Å": {"HSE06": 3.02, "DD-r²SCAN": 2.69, "HISS": 2.94, "r²SCAN": 2.67}, "longest_move_of_an_atom_Å": {"HSE06": 0.15, "DD-r²SCAN": 0.14, "HISS": 0.15, "r²SCAN": 0.13}, "part_of_each_relaxation_energy_from_ions_beyond_the_cell_eV": 0.33, "states": [{"charge": 2, "net_spin_μB": 0, "structure_in_HSE06": "A 6-fold site of O is empty.", "relaxation_energy_eV": {"HSE06": 1.2, "DD-r²SCAN": 1.25, "HISS": 1.28, "r²SCAN": 1.15}, "phonon_energy_meV": {"HSE06": 28, "DD-r²SCAN": 33, "HISS": 31, "r²SCAN": 31}, "Huang_Rhys_factor": {"HSE06": 35.0, "DD-r²SCAN": 32.0, "HISS": 36.0, "r²SCAN": 30.0}}, {"charge": 1, "net_spin_μB": 1, "structure_in_HSE06": "A 6-fold site of O is empty.", "relaxation_energy_eV": {"HSE06": 1.24, "DD-r²SCAN": 1.28, "HISS": 1.32, "r²SCAN": 1.16}, "phonon_energy_meV": {"HSE06": 29, "DD-r²SCAN": 34, "HISS": 32, "r²SCAN": 32}, "Huang_Rhys_factor": {"HSE06": 35.0, "DD-r²SCAN": 33.0, "HISS": 36.0, "r²SCAN": 30.0}}], "electron_capture": {"reaction": "v_O(+2) + e⁻ → v_O(+1)", "centre": "attractive", "energy_released_eV": {"HSE06": 1.93, "DD-r²SCAN": 2.25, "HISS": 2.0, "r²SCAN": 1.65}, "barrier_rests_on_an_extended_curve_in": "r²SCAN", "barrier_on_the_curves_eV": {"HISS": 0.09, "r²SCAN": 0.05}, "Marcus's_barrier_eV": {"HSE06": 0.1, "DD-r²SCAN": 0.19, "HISS": 0.09, "r²SCAN": 0.05}, "emitted_light_eV": {"HSE06": 0.69, "DD-r²SCAN": 0.97, "HISS": 0.68, "r²SCAN": 0.49}, "its_width_at_0_K_eV": {"HSE06": 0.53, "DD-r²SCAN": 0.56}, "absorbed_light_that_frees_the_carrier_eV": {"HSE06": 3.13, "DD-r²SCAN": 3.5, "HISS": 3.28, "r²SCAN": 2.79}, "doubts_on_the_cross_section": "An attractive centre often captures much faster through its hydrogen-like states.", "direct_multiphonon_cross_section_at_300_K_cm²": {"HSE06": 8.1e-15, "DD-r²SCAN": 7e-16, "HISS": 9.8e-15, "r²SCAN": 2.2e-14}, "its_range_among_the_hybrids_in_decades": 1.1, "in_HSE06": {"coupling_eV_per_u½Å": 0.028, "coupling_taken_at": "v_O(+1)", "Sommerfeld_factor_at_300_K": 9.0, "coefficient_at_300_K_cm³_per_s": 1.3e-07, "cross_section_cm²": {"150 K": 7.5e-15, "450 K": 9.6e-15}, "its_activation_energy_near_300_K_eV": 0.01}}, "hole_capture": {"reaction": "v_O(+1) + h⁺ → v_O(+2)", "centre": "repulsive", "energy_released_eV": {"HSE06": 3.53, "DD-r²SCAN": 3.99, "HISS": 4.16, "r²SCAN": 2.74}, "Marcus's_barrier_eV": {"HSE06": 1.09, "DD-r²SCAN": 1.47, "HISS": 1.57, "r²SCAN": 0.55}, "emitted_light_eV": {"HSE06": 2.33, "DD-r²SCAN": 2.75, "HISS": 2.88, "r²SCAN": 1.6}, "its_width_at_0_K_eV": {"HSE06": 0.52, "DD-r²SCAN": 0.55, "HISS": 0.54, "r²SCAN": 0.52}, "absorbed_light_that_frees_the_carrier_eV": {"HSE06": 4.77, "DD-r²SCAN": 5.27, "HISS": 5.48, "r²SCAN": 3.9}, "direct_multiphonon_cross_section_at_300_K_cm²": {"HSE06": "under 1e-24", "DD-r²SCAN": "under 1e-24", "HISS": "under 1e-24", "r²SCAN": 1.5e-23}, "in_HSE06": {"coupling_eV_per_u½Å": 0.0043, "coupling_taken_at": "v_O(+2)", "Sommerfeld_factor_at_300_K": 0.03}}, "agreement_between_methods": {"the_level_lies": {"in the gap's upper half": "HSE06, DD-r²SCAN, HISS and r²SCAN"}, "the_lower_barrier_on_the_curves_is": {"the electron's": "HSE06, DD-r²SCAN, HISS and r²SCAN"}, "the_electron's_capture_is": {"inverted": "HSE06, DD-r²SCAN, HISS and r²SCAN"}, "the_hole's_capture_is": {"inverted": "HSE06, DD-r²SCAN, HISS and r²SCAN"}, "range_of_λ_among_the_hybrids_as_percent_of_its_mean": 7}, "atoms_in_HSE06": {"orbital_that_takes_the_carrier": "By Löwdin's projections at x = 0.5 and one k-point, which can make like atoms differ, it has 18% on La1 (mostly d), 12% on Al2 (mostly p), 12% on Al1 (mostly p), 11% on La3 (mostly d), 11% on La2 (mostly d) and 6% on La4 (mostly d), and 1% on the half of the atoms that is furthest from the defect.", "bonds_and_near_distances_that_change_most_Å_from_+2_to_+1": ["La8–O1 2.867 → 2.712", "O2–La7 2.862 → 2.711", "La1–O10 2.702 → 2.852", "La1–La4 5.574 → 5.426", "La5–O5 2.826 → 2.693", "O6–La6 2.823 → 2.692", "Al1–Al2 4.145 → 4.026", "Al2–La1 3.510 → 3.395", "La3–O9 2.619 → 2.708"], "shortest_distances_between_a_vacancy's_neighbours_Å": ["Al–La 3.44 → 3.36 (3.29 in the perfect crystal)", "Al–La 3.44 → 3.36 (3.29 in the perfect crystal)", "Al–La 3.47 → 3.38 (3.28 in the perfect crystal)", "La–Al 3.47 → 3.38 (3.28 in the perfect crystal)", "Al–La 3.48 → 3.39 (3.29 in the perfect crystal)", "La–Al 3.48 → 3.39 (3.29 in the perfect crystal)"], "columns": "atom | place at x = 0, in Å from the defect's middle | move to x = 1, in Å | moments at x = 0 and 1, in μB", "nearest_atoms": ["Al1 | 1.56 0.69 -1.19 | -0.05 -0.02 0.03 | 0.00 0.13", "Al2 | -1.38 -1.01 1.19 | 0.04 0.03 -0.03 | 0.00 0.13", "O1 | -1.31 0.66 2.02 | -0.06 -0.04 0.13 | 0.00 0.03", "O2 | 0.09 1.47 -2.03 | 0.07 0.03 -0.13 | 0.00 0.03", "O3 | 0.21 -1.45 2.06 | -0.01 -0.07 0.03 | 0.00 0.03", "O4 | 1.15 -0.91 -2.06 | 0.06 -0.03 -0.03 | 0.00 0.03", "O5 | 1.49 2.07 0.06 | 0.05 0.10 -0.08 | 0.00 0.03", "O6 | -2.54 -0.26 -0.06 | -0.11 0.00 0.08 | 0.00 0.03", "O7 | 2.54 -0.30 0.04 | 0.05 0.03 0.01 | 0.00 0.03", "O8 | -1.02 -2.35 -0.04 | -0.05 -0.03 -0.01 | 0.00 0.03", "La1 | -1.32 2.29 0.00 | 0.04 -0.08 0.00 | 0.00 0.16", "La2 | 1.47 0.68 2.27 | -0.03 -0.03 -0.06 | 0.00 0.10", "La3 | -1.33 -0.93 -2.27 | 0.04 0.01 0.06 | 0.00 0.10", "La4 | 1.46 -2.54 0.00 | -0.03 0.05 0.00 | 0.00 0.06", "O9 | -1.08 0.63 -4.36 | -0.01 0.03 -0.04 | 0.00 0.00", "La5 | 1.42 3.77 -2.20 | 0.00 -0.02 0.01 | 0.00 0.00", "La6 | -3.97 0.66 2.20 | 0.01 -0.01 -0.01 | 0.00 0.00", "La7 | 1.42 0.64 -4.43 | 0.00 0.00 0.03 | 0.00 0.00", "La8 | -1.26 -0.91 4.43 | 0.00 0.00 -0.03 | 0.00 0.00", "O10 | -2.67 4.63 0.00 | -0.03 0.05 0.00 | 0.00 0.00"]}, "curves_in_HSE06": {"columns": "x | Q in u½Å | the cell's energy in eV above its own minimum, of v_O(+2) | of v_O(+1). Brackets mark a point that the curve leaves out, as one charge's electrons are changing their state there or before it, and a dash one that wasn't obtained.", "points": ["-1.68 | -5.09 | 2.607 | –", "-1.24 | -3.76 | 1.405 | –", "-0.82 | -2.48 | 0.604 | (2.361)", "-0.40 | -1.21 | 0.142 | 1.740", "0.00 | 0.00 | 0.000 | 0.914", "0.25 | 0.76 | 0.055 | 0.519", "0.50 | 1.51 | 0.219 | 0.233", "0.75 | 2.27 | 0.492 | 0.059", "1.00 | 3.02 | 0.873 | 0.000", "1.39 | 4.19 | 1.676 | 0.144", "2.19 | 6.63 | 4.173 | 1.406", "2.61 | 7.90 | 5.891 | 2.607"]}, "host_crystal": {"primitive_cell_Å": ["-2.6844 1.5498 4.3704", "-2.6844 -1.5498 -4.3704", "0.0000 -3.0997 4.3704"], "supercell_matrix": [[-1, 1, -1], [-1, 1, 3], [3, 1, -1]], "nearest_image_Å": 13.1, "means_over_directions_in_r²SCAN": {"optical_permittivity": 4.42, "static_permittivity": 27.1, "mean_longitudinal_optical_phonon_meV": 78}, "masses_of_one_band_and_valley_in_HSE06": {"electron": {"density_of_states": 0.57, "harmonic_mean": 0.56}, "hole": {"density_of_states": 2.6, "harmonic_mean": 1.6}}}, "run_times": ["HSE06 relaxation and search for lower electronic states in our DFT code, 3 runs (159 atoms): 20 to 25 s each on one H100.", "HSE06 in our DFT code: both charges' relaxations, the points of both curves, and the searches for lower electronic states (159 atoms): 140 s on one H100.", "HSE06 relaxation of the perfect supercell, and band edges in the primitive cell, in our DFT code (160 atoms): 13 s on one H100.", "HSE06 electron–phonon couplings with the band edges in our DFT code (159 atoms): 144 s on one H100.", "DD-r²SCAN in our DFT code: both charges' relaxations, the points of both curves, and the searches for lower electronic states (159 atoms): 175 s on one H100.", "DD-r²SCAN relaxation of the perfect supercell, and band edges in the primitive cell, in our DFT code (160 atoms): 14 s on one H100.", "HISS in our DFT code: both charges' relaxations, the points of both curves, and the searches for lower electronic states (159 atoms): 182 s on one H100.", "HISS relaxation of the perfect supercell, and band edges in the primitive cell, in our DFT code (160 atoms): 25 s on one H100.", "r²SCAN in our DFT code: both charges' relaxations, the points of both curves, and the searches for lower electronic states (159 atoms): 574 s on 32 vCPUs (AMD EPYC).", "r²SCAN relaxation of the perfect supercell, and band edges in the primitive cell, in our DFT code (160 atoms): 40 s on 32 vCPUs (Intel Xeon)."]}